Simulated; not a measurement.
{"formula": "La4FeSn8", "space_group": "Pmm2", "property": "magnetic ground state among collinear orders", "method": {"name": "r²SCAN", "program": "dft", "known_error": "On metals of V to Ni other than oxides and halides in our tests, it told rightly whether a magnet has a net moment or is an antiferromagnet in 82 of 96, made strong magnets' net moments 14% too large on average, and gave moments to 13 of 22 that have no magnetic order. Its competing phases and elements may have used any of our builds. Put on one zero, their energies agreed within 0.13 meV per atom in nine of ten, but about one magnetic run in fifty ended in another state."}, "notes": ["The moments are spins alone, and a site's is that within a sphere whose radius is about 0.4 of its atom's shortest bond.", "The values with spin–orbit coupling rest on a further run, with no atom moved and the spins started along c. All the others leave it out.", "r²SCAN puts the magnetic metals Cr, Fe and Co too low in energy beside many of their compounds, so one that has been made can seem unstable, most of all where that element is among its competing phases.", "Plain r²SCAN's moments in the antiferromagnetic metals that we tested were about right where the measured ones are large, but 1 to 2 μB too high where those are about 2 μB or less. Plain r²SCAN also gives moments, small or large, to many metals that have no magnetic order."], "caution": "Some of these results are doubtful; see the notes after them.", "values": {"magnetic_order": "antiferromagnetic", "kind_of_order_is_decided_in_this_method": true, "net_moment_μB_per_formula_unit": 0.0, "site_moments_μB": {"Fe": [2.69, -2.69]}, "with_spin_orbit": {"sizes_of_spin_moments_μB": {"Fe": 2.68}}, "without_it_on_the_same_k_points": {"sizes_of_spin_moments_μB": {"Fe": 2.69}}, "list_of_orders": [{"order": "the ground state's order (spins opposed in all of the Fe–Fe pairs at 4.53 Å, none at 4.64 Å and all at 17.62 Å)", "energy_meV_per_magnetic_atom": -41}, {"order": "spins opposed in all of the Fe–Fe pairs at 4.53 Å, none at 4.64 Å and none at 17.62 Å", "energy_meV_per_magnetic_atom": -36}, {"order": "spins opposed in none of the Fe–Fe pairs at 4.53 Å, all at 4.64 Å and none at 17.62 Å", "energy_meV_per_magnetic_atom": -28}, {"order": "spins opposed in none of the Fe–Fe pairs at 4.53 Å, all at 4.64 Å and all at 17.62 Å", "energy_meV_per_magnetic_atom": -25}, {"order": "parallel spins", "energy_meV_per_magnetic_atom": 0}]}, "structure": {"cell": {"a": 4.504, "b": 4.633, "c": 17.727}, "sites": [["La", "1a", 0, 0, 0], ["La", "1b", 0, 0.5, 0.4984], ["La", "1c", 0.5, 0, 0.2067], ["La", "1d", 0.5, 0.5, 0.7074], ["Fe", "1a", 0, 0, 0.7918], ["Sn", "1a", 0, 0, 0.3559], ["Sn", "1a", 0, 0, 0.6467], ["Sn", "1b", 0, 0.5, 0.1595], ["Sn", "1b", 0, 0.5, 0.8605], ["Sn", "1c", 0.5, 0, 0.5387], ["Sn", "1c", 0.5, 0, 0.8624], ["Sn", "1d", 0.5, 0.5, 0.0512], ["Sn", "1d", 0.5, 0.5, 0.349]], "relaxed_in": "r²SCAN", "starting_structure": "a calculated one from the Alexandria database"}, "ground_state": {"method": "r²SCAN", "program": "dft", "energy_above_hull_meV_per_atom": 39}, "notes_on_the_results": {"notes": ["By their coarse meshes of k-points, the list's energies can be several meV off.", "Spins are opposed in all of the Fe–Fe pairs at 4.50 Å and in none at 4.63 Å. The spins form alternating (101) layers, 4.4 Å apart.", "This is the lowest state found from nine collinear starts. The list's distances and energies, per Fe, are from rougher runs with fewer k-points, on the structure relaxed from parallel spins. With the two compared states relaxed and with the full k-points, this state lies 40 meV per Fe below parallel spins. The list leaves out further states, from +1.2 up."]}}